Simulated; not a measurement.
{"formula": "SrTaAsO6", "space_group": "P312", "property": "Seebeck coefficient against doping and temperature", "of": {"carriers": "holes"}, "method": {"name": "Boltzmann equation at a constant relaxation time, on r²SCAN's bands with spin–orbit coupling", "program": "The DFT code and BoltzTraP2 26.3.1", "known_error": "In our only tests with gaps over 1 eV in r²SCAN, on three oxides and TiCoSb, whose gaps reach 2.2 eV, it fell short of all 14 measured coefficients, typically by a third."}, "notes": ["BoltzTraP2 interpolated the bands from 93 k-points that symmetry leaves distinct, and misses further points near the edges by about 2 meV.", "Each mass is that of one parabolic band with as many holes and the same conductivity or Seebeck coefficient.", "The values without an axis are for grains of all orientations side by side.", "While one sign of carrier conducts, the coefficient depends on how the relaxation time changes with energy, and not on its length. The second set of values has scattering in proportion to the density of states, which in doped crystals missed measurements by more, nearly always falling short, and sometimes had the wrong sign.", "Doping only moves the Fermi level in the static crystal's bands, which is crude at 10²¹ per cm³. Phonon drag and polarons are left out, and whether the crystal can be so doped or so heated isn't calculated.", "The remaining notes are on the crystal's structure and ground state.", "In a wide-gap oxide of Ti, V, Nb, Ta, Mo or W, the gap in r²SCAN is typically 0 to 15% below the measured edge of absorption, by our tests."], "caution": "Some of these results are doubtful; see the notes after them.", "values": {"net_doping_per_cm3": [1e+18, 1e+19, 1e+20, 1e+21], "seebeck_coefficient_microvolt_per_K": {"300 K": [802, 604, 406, 210], "600 K": [853, 655, 456, 258], "900 K": [885, 687, 488, 290]}, "seebeck_coefficient_with_scattering_by_density_of_states_microvolt_per_K": {"300 K": [766, 568, 371, 184], "600 K": [856, 658, 460, 266], "900 K": [898, 700, 502, 305]}, "seebeck_coefficient_by_axis_microvolt_per_K": {"a": {"300 K": [812, 614, 416, 224], "600 K": [878, 679, 481, 283], "900 K": [911, 713, 514, 316]}, "c": {"300 K": [793, 595, 396, 197], "600 K": [825, 626, 428, 226], "900 K": [845, 647, 448, 247]}}, "conductivity_over_relaxation_time_1e18_per_ohm_m_s": {"300 K": [0.0034, 0.034, 0.33, 3.2], "600 K": [0.0025, 0.025, 0.24, 2.4], "900 K": [0.002, 0.02, 0.2, 1.9]}, "conductivity_over_relaxation_time_by_axis_1e18_per_ohm_m_s": {"a": {"300 K": [0.0023, 0.023, 0.23, 2.2], "600 K": [0.002, 0.02, 0.2, 1.9], "900 K": [0.0018, 0.018, 0.18, 1.8]}, "c": {"300 K": [0.0054, 0.054, 0.54, 5.1], "600 K": [0.0034, 0.034, 0.34, 3.2], "900 K": [0.0024, 0.024, 0.23, 2.2]}}, "fermi_level_below_the_valence_band_top_eV": {"300 K": [-0.19, -0.13, -0.07, 0.0], "600 K": [-0.42, -0.3, -0.18, -0.06], "900 K": [-0.67, -0.49, -0.31, -0.13]}, "conductivity_mass_in_electron_masses": {"300 K": [8.4, 8.4, 8.4, 8.9], "600 K": [11, 11, 12, 12], "900 K": [14, 14, 14, 15]}, "seebeck_mass_in_electron_masses": {"300 K": [11, 11, 11, 10], "600 K": [8.1, 8.1, 8.1, 7.8], "900 K": [6.9, 6.9, 6.9, 6.7]}, "highest_power_factor_over_relaxation_time_1e10_W_per_m_K2_s": {"300 K": 14, "600 K": 16, "900 K": 16}, "doping_at_that_power_factor_per_cm3": {"300 K": 1e+21, "600 K": 1e+21, "900 K": 1e+21}, "seebeck_coefficient_at_that_power_factor_microvolt_per_K": {"300 K": 210, "600 K": 258, "900 K": 290}, "gap_of_these_bands_eV": 3.23}, "structure": {"cell": {"a": 5.128, "c": 5.345}, "sites": [["Sr", "1a", 0, 0, 0], ["Ta", "1d", "1/3", "2/3", 0.5], ["As", "1f", "2/3", "1/3", 0.5], ["O", "6l", 0.3939, 0.0208, 0.3023]], "relaxed_in": "r²SCAN", "starting_structure": "a calculated one from the Alexandria database"}, "ground_state": {"method": "r²SCAN", "program": "dft", "energy_above_hull_meV_per_atom": 71, "magnetic_order": "none"}, "notes_on_the_results": {"notes": ["The holes are so heavy that they may hop rather than move in bands, which the calculation assumes.", "The bands have a gap of 3.23 eV, against a gap of 3.25 eV without spin–orbit coupling.", "Within 0.3 eV of their top, the valence bands have maxima at M (3 valleys), at A (one valley, 0.05 eV lower), at Γ (one valley, in one spin–orbit branch, 0.12 eV lower), at A (one valley, 0.12 eV lower) and further off at other points. Valleys with a barrier of under 15 meV between them count as one. Where the coupling parts the spins, a valley that is named for a point may lie beside it.", "The highest power factor is sought among the dopings of 10¹⁷ to 10²¹ per cm³ that give the coefficient the carriers' own sign, and leave the Fermi level within 0.5 eV of the gap. At 300, 600 and 900 K it is still rising at one of those limits."]}, "run_times": {"this_property": ["r²SCAN+SOC single point with band energies, 2 runs (9 atoms, 81 k-points): 18 s (bands at 55 k-points) and 37 s (bands at 72 k-points) on 16 vCPUs (Intel Xeon).", "r²SCAN+SOC single point with band energies (9 atoms, 81 k-points, bands at 6 k-points): 22 s on 4 vCPUs (Intel Xeon).", "BoltzTraP2, band interpolation and Boltzmann transport (9 atoms, 18 bands, 93 irreducible k-points): 12 s on 4 vCPUs (AMD EPYC).", "BoltzTraP2, band interpolation and search for valleys (9 atoms, 18 bands, 93 irreducible k-points): 3 s on 4 vCPUs (AMD EPYC).", "Together these used 17 vCPU-minutes."]}}